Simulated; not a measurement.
{"formula": "Rb2Yb2BiP", "space_group": "P4mm", "property": "refractive index and optical absorption", "method": {"name": "r²SCAN+rVV10 by independent particles, moved to HSE06's gap, without excitons, local fields, phonons or spin–orbit coupling", "program": "dft", "known_error": "We have no test on compounds of ytterbium, and in our tests on 54 other crystals with direct gaps over 1.2 eV, it missed the refractive index measured below the gap by 3% on average."}, "notes": ["The onsets share the error of HSE06's gap. In our tests on two compounds of divalent ytterbium, HSE06's gap without spin–orbit coupling was 0.3 and 0.85 eV narrower than the measured one.", "HSE06 puts ytterbium's filled 4f levels too high, so a gap that starts from them is too narrow, and far too narrow with the coupling.", "The remaining notes are on the crystal's structure and ground state.", "r²SCAN binds trivalent Yb too weakly, by about 0.6 eV for each Yb atom beyond its usual error, and divalent YbCl₂ by 0.4, in our tests against measurement.", "r²SCAN puts ytterbium's filled 4f states too high, so the real gap may be much wider than r²SCAN's.", "With spin–orbit coupling a gap in r²SCAN+rVV10 is usually too narrow, so it needn't be nearer the real one than the gap without."], "caution": "Some of these results are doubtful; see the notes after them.", "structure": {"cell": {"a": 5.118, "c": 8.317}, "sites": [["Rb", "1a", 0, 0, 0], ["Rb", "1b", 0.5, 0.5, 0.2588], ["Yb", "2c", 0.5, 0, 0.6557], ["Bi", "1a", 0, 0, 0.4319], ["P", "1b", 0.5, 0.5, 0.8097]], "relaxed_in": "r²SCAN+rVV10", "starting_structure": "a calculated one from the Open Quantum Materials Database"}, "values": {"refractive_index_at_long_wavelengths": 2.69, "electronic_permittivity": 7.24, "refractive_index_at_589_nm": 2.56, "refractive_index_at_589_nm_by_polarisation": {"across c": 2.51, "along c": 2.66}, "birefringence_at_long_wavelengths": 0.1, "birefringence_at_589_nm": 0.155, "abbe_number": null, "onset_of_direct_absorption_at_1_per_μm_eV": 1.39, "onset_above_band_gap_eV": 0.1, "onset_of_direct_absorption_at_10_per_μm_eV": 1.69, "direct_absorption_at_589_nm_per_μm": 28, "efficiency_of_an_ideal_solar_cell_0.5_μm_thick_by_direct_absorption_percent": 30.6}, "ground_state": {"method": "r²SCAN+rVV10", "program": "dft", "energy_above_hull_meV_per_atom": 122, "magnetic_order": "none"}, "notes_on_the_results": {"notes": ["The shift to HSE06's gap, of 1.14 eV, is probably set by d or f levels. It would then be false for the other transitions, and this spectrum far from the real one.", "Every transition is moved up by 1.14 eV, which makes the least direct gap 1.36 eV, as in HSE06. The band gap in HSE06 is 1.30 eV, and without phonons nothing is absorbed between the two.", "The transition across r²SCAN+rVV10's least direct gap, at M, is weak: its Kane energy 2|p|²/m is 0.05 eV, as a mean over polarisations (0.07 across c and 0.00 along c). That is summed over the 8 transitions within about 0.03 eV of the lowest. The first transition at that point whose mean Kane energy is 1 eV or more lies 2.31 eV higher.", "The polarisations' onsets lie close together: their spread, from where one reaches 1 per μm to where all do, is 0.08 eV.", "Up to 8 eV, the mean ε₂, smoothed by 0.1 eV, has peaks of 6.9 at 2.0 eV, 10 at 4.6 eV and 8.8 at 5.6 eV.", "Light of 589 nm lies above the direct gap, so the index there is the real part of a complex one, which we haven't tested and which can change fast with the wavelength. The mean index doesn't rise from 656 nm to 486, where it is 3.11 and 2.37, so it has no Abbe number.", "The mean indices, the absorption, its onsets and the efficiency are from n and k averaged over the three principal polarisations, whose permittivities are the eigenvalues of the complex tensor. The electronic permittivity is the mean of those eigenvalues in the static limit, and so needn't be the mean index squared. At 589 nm the three polarisations have indices of 2.51, 2.51 and 2.66, and coefficients 4πk/λ of 31, 31 and 22 per μm. Where the polarisations differ much, a real film or powder can be far from their mean, depending on its grains' size and orientation.", "Sunlight (AM1.5G) offers 35.9 mA/cm² above the band gap of 1.30 eV, of which a film 500 nm thick on a mirror, with no reflection at its front, absorbs 33.3 by direct transitions. With only the radiative loss of a perfect absorber with that gap, a film's efficiency would be 30.6%. That is as uncertain as the absorption near the edge.", "The shift exceeds the gap that it corrects, so the strength of the absorption near the edge is uncertain. If p, d or f levels of Bi form a band edge, spin–orbit coupling mixes them, which can brighten a weak or forbidden transition, though not one that parity forbids. r²SCAN+rVV10 misplaces the f levels of Yb, so the transitions from or to them are unreliable.", "Spin–orbit coupling, which is left out, narrows the least direct gap by 0.47 eV, and may move the onsets by as much. A solar cell's efficiency could be far from this one."]}, "run_times": {"this_property": ["HSE06 single point with band energies (6 atoms, 64 k-points, bands at 2 k-points): 70 s on 16 vCPUs (Intel Xeon).", "r²SCAN+rVV10 single point with independent-particle optics (6 atoms, 150 k-points, 75-point k-mesh for the optics, 91 bands, k·p interpolation between the k-points): 64 s on 4 vCPUs (Intel Xeon).", "r²SCAN+rVV10 single point with independent-particle optics (6 atoms, 150 k-points, 1 k-point for the optics, 19 empty bands): 59 s on 4 vCPUs (Intel Xeon).", "Together these used 27 vCPU-minutes."]}}